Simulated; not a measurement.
{"film": "amorphous In–Ga–Zn oxide (In:Ga:Zn = 2:1:3)", "defect": "an oxygen vacancy", "method": "Plane-wave PAW DFT in VASP 6.6.1, with the potentials In_d, Ga_d_GW, Zn, O and H, at 450 eV, in a periodic amorphous cell of about 72 metal atoms, made self-consistent at the one k-point (¼, ¼, ¼). Each run begins with a rough one in PBEsol, which in a charged cell gives a BRMIX warning, as it starts from neutral atoms. Every run is a single point at a structure that r²SCAN relaxed in our DFT code, in a cell that a learned potential had quenched. A defect's structure is a minimum from a search about one site. It needn't be the lowest there, nor its charge the stable one. The cell has one defect for about 100 O, and a uniform background cancels any charge. Its O are matched to the perfect film's by the least movement, which also names any vacant site, and a distance from the defect is from the nearest of that site and its H. r²SCAN and LAK are meta-GGAs, and HSE06 is a screened hybrid. A shift is a core electron's binding energy, as XPS sees it, less its element's mean in the perfect cell. An initial-state shift has no hole, and is that of the depth of r²SCAN's 1s level, for the metals too. A shift with the hole comes from the cost in total energy of taking an electron from one atom's O 1s, In 3d, Ga 2p or Zn 2p shell and out of the cell, while the valence electrons relax, without spin, and the atoms and the other core electrons are held. That cost less the 1s level's depth is set against its mean over eight O, or two atoms of that metal, drawn at random from the perfect cell, and the difference is added to the initial-state shift. A defect's cell is aligned with the perfect one on the levels of the half of the atoms that lie furthest from the defect. The atoms described are any hydroxyl's O, the nearest metal to any H on metal and, where electrons are trapped, the nearby metal or pair of metals whose spheres gain most s electrons in r²SCAN. Beside an H, those must also match the metals that hold the electrons in our DFT code. If that leaves no O or no metal, the most changed one is added, which is that within 4 Å whose 1s level the defect moves most, up or down. In, Ga and Zn count as bonded to O within 2.65, 2.35 and 2.5 Å, and to H within 2.45, 2.2 and 2.25, and H to O within 1.3.", "film's_making": "The film is modelled by 7 cubic, periodic and stoichiometric cells of 162 atoms, with no surface and no hydrogen of their own. A learned potential cooled each from a melt, at 10 K/ps from 1,900 to 700 K, at no pressure. 3 more of this film's cells were dropped for beginning to crystallise. r²SCAN relaxed the cells to zero pressure, though a cube keeps a shear stress of about 1 GPa, and aged them: it put a vacancy (neutral, and +2) or a proton at each O, or a hydride beside each metal atom, relaxed, undid that and relaxed again, and kept any form that was over 0.04 eV lower with no O–O or metal–metal bond. A wider search can still find lower ones. A sputtered or ALD film isn't made so, and its structure may differ.", "known_errors": "An initial-state shift can have the wrong sign beside a defect: in our first 450 or so defects, r²SCAN's hole added 0.4 to 1.0 eV at a hydroxyl, and took 0.3 to 1.0 eV from a metal with trapped electrons, 0.2 ± 0.1 from a hydride's metal and 0.1 ± 0.2 from an O beside a vacancy. Beside a charged defect that was alone, with no free carriers, the shifts would be roughly 0.2 eV higher for each positive charge and lower for each negative one, which can be 100% of them, and that isn't added. The few drawn atoms leave the zero of the shifts with a hole unsure by about 0.04 eV, or 8% of a shift of 0.5 eV. In five defects' cells, a cutoff of 600 eV or four k-points moved r²SCAN's shifts by at most 0.01 eV, or 2% of their mean size. Between gases, such shifts were within about 5% of those of PySCF with all electrons, though each metal had only two or three gases. No larger cell was tried, and no second code has repeated a film.", "lab_check": "Against hydroxyls' measured O 1s shifts in eight crystalline hydroxides and oxyhydroxides, r²SCAN's were 14% (0.16 eV) off on average, mostly too small, which passes our bar of 25%. LAK's and HSE06's were 12% off. In amorphous InGaZnO₄, ZnGa₂O₄ and ZnAl₂O₄, seven separations of O 1s from a metal's line, less the same in that metal's own oxide, were 92% (0.23 eV) off in r²SCAN, which misses that bar, though the sources themselves scatter by 0.1 to 0.3 eV. The shifts of metal–metal bonds in GaSe and InSe had the right sign and were 33% too small, but are too few for a test. No shift at a vacancy or a hydride was checked.", "series": "XPS shifts: oxygen vacancies in amorphous In–Ga–Zn oxide (In:Ga:Zn = 2:1:3)", "cell": {"name": "cell 3, site 151", "atoms_with_no_defect": "In24 Ga12 Zn36 O90", "side_Å": 12.69, "film's_density_g/cm³": 6.06}, "charge": "0", "metals_about_the_vacant_site_in_the_perfect_film": "In3", "atoms_within_4_Å_of_the_defect_or_described_below,_by_their_numbers_in_this_cell,_xyz_in_Å": "the vacant site: 0.00 0.00 0.00; In 12: 0.16 1.90 0.05; In 21: 1.68 -0.81 0.77; O 110: 0.64 -2.50 -0.29; In 16: -0.17 -1.57 -2.09; Ga 28: -2.33 0.11 1.35; O 86: -1.97 1.86 0.76; O 147: -1.82 -1.76 1.70; O 77: 2.19 0.84 2.04; O 141: 0.48 2.05 -2.33; O 115: -3.12 -0.16 -0.35; Ga 25: -0.94 -3.02 0.59; O 78: 1.78 -0.86 -2.60; O 127: -1.22 0.49 3.00; O 152: 1.15 -1.93 2.49; O 148: -1.79 -2.69 -1.06; O 79: -1.41 -0.36 -3.19; Zn 52: -0.48 -1.40 3.20; Zn 56: 0.68 1.30 3.21; O 130: 0.11 2.85 2.16; Zn 48: -3.28 1.76 -0.73; O 158: 1.91 3.34 -0.13; In 1: 2.19 1.11 -3.03; Zn 60: -1.01 1.49 -3.51; O 120: 3.67 -1.52 0.40", "about_this_form": ["In r²SCAN this form's highest filled level lies 0.3 to 0.7 eV under the conduction edge. "], "atoms": [{"line": "O 1s of atom 110", "is": "the most changed O within 4 Å", "neighbours_(and_how_many_O_each_metal_has)": "Ga at 1.88 Å (4 O), In at 2.18 Å (5 O), In at 2.25 Å (4 O), In at 2.34 Å (5 O)", "from_the_defect_Å": 2.6, "in_the_perfect_film": "Ga at 1.87 Å (4 O), In at 2.22 Å (5 O), In at 2.22 Å (5 O), In at 2.23 Å (6 O)", "moved_from_there_Å": 0.17, "initial-state_shift_in_r²SCAN_eV": 0.19, "of_which_the_change_from_the_perfect_film_eV": 0.23, "shift_with_the_hole_eV": {"r²SCAN": -0.12, "LAK": -0.15, "HSE06": -0.12}}, {"line": "In 3d of atom 12", "is": "a metal with a share of the trapped electrons", "neighbours": "O at 2.25, 2.27, 2.31, 2.36 and 2.41 Å; nearest metal Zn at 3.03 Å", "from_the_defect_Å": 1.91, "in_the_perfect_film": "O at 2.10, 2.19, 2.21, 2.22, 2.25 and 2.37 Å; nearest metal Zn at 3.00 Å", "moved_from_there_Å": 0.25, "s_electrons_gained_in_r²SCAN": 0.12, "initial-state_shift_in_r²SCAN_eV": 0.41, "of_which_the_change_from_the_perfect_film_eV": 0.27, "shift_with_the_hole_eV": {"r²SCAN": -0.37, "LAK": -0.35, "HSE06": -0.44}}, {"line": "In 3d of atom 21", "is": "a metal with a share of the trapped electrons", "neighbours": "O at 2.12, 2.14, 2.14 and 2.25 Å; nearest metal In at 3.18 Å", "from_the_defect_Å": 2.01, "in_the_perfect_film": "O at 2.09, 2.12, 2.12, 2.16 and 2.22 Å; nearest metal Zn at 3.14 Å", "moved_from_there_Å": 0.23, "s_electrons_gained_in_r²SCAN": 0.07, "initial-state_shift_in_r²SCAN_eV": 0.04, "of_which_the_change_from_the_perfect_film_eV": 0.22, "shift_with_the_hole_eV": {"r²SCAN": -0.6, "LAK": -0.64, "HSE06": -0.64}}], "other_atoms_within_4_Å": {"columns": "the atom (and its neighbours), its distance from the defect in Å, its initial-state shift in r²SCAN, and the change in that from the perfect film, in eV", "rows": ["In 16 (5 O, was 6 O) 2.62 0.10 0.24", "Ga 28 (5 O) 2.70 -0.12 0.08", "O 86 (In2GaZn) 2.82 -0.10 0.14", "O 147 (InGa2Zn) 3.05 0.42 0.12", "O 77 (In2Zn) 3.11 -0.64 -0.12", "O 141 (In3Zn) 3.14 0.01 -0.03", "O 115 (Ga2Zn) 3.14 -0.50 0.07", "Ga 25 (4 O) 3.21 0.27 0.10", "O 78 (In2Zn) 3.26 -0.12 0.10", "O 127 (GaZn3) 3.28 0.01 0.06", "O 152 (InZn2) 3.35 -0.36 -0.03", "O 148 (InGa2) 3.40 -0.07 0.04", "O 79 (In2Zn) 3.51 -0.20 0.14", "Zn 52 (4 O) 3.53 0.27 0.07", "Zn 56 (4 O) 3.53 -0.27 0.00", "O 130 (In2Zn2) 3.57 -0.34 -0.12", "Zn 48 (4 O) 3.80 0.01 0.00", "O 158 (In2Zn2) 3.85 -0.08 -0.10", "In 1 (4 O) 3.90 0.06 -0.01", "Zn 60 (4 O) 3.94 -0.03 -0.03", "O 120 (In2Zn) 3.99 0.11 -0.14"]}, "initial-state_shifts_in_r²SCAN_of_the_cell's_89_O": {"mean_change_from_the_perfect_film_of_the_14_within_4_Å_eV": 0.03, "greatest_eV": {"here": 0.67, "at_the_same_sites_in_the_perfect_film": 0.71}, "number_over_+0.8_eV": {"here": 0, "at_the_same_sites_in_the_perfect_film": 0}}, "mean_seconds_for_one_hole_on_16_vCPUs,_with_the_last_two_starting_from_r²SCAN's_orbitals": {"the start in PBEsol": 213, "r²SCAN": 316, "LAK": 444, "HSE06": 2288}, "run_times": ["r²SCAN ground state, with core levels and field gradients, in VASP, 2 runs (161 to 162 atoms): 637 to 731 s each on 16 vCPUs (AMD EPYC, Intel Xeon).", "single points with a core hole in r²SCAN, then LAK, then HSE06, in VASP, 3 runs (161 atoms): 3,213 to 3,358 s each on 16 vCPUs (AMD EPYC).", "LAK ground state, with core levels and field gradients, in VASP (161 atoms): 588 s on 16 vCPUs (AMD EPYC).", "HSE06 ground state, with core levels and field gradients, in VASP (161 atoms): 3,733 s on 16 vCPUs (AMD EPYC)."]}